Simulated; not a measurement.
{"formula": "AgInMo2O8", "space_group": "P-3m1", "property": "surface energy and band edges", "of": {"face": "(0 0 0 1)", "terminations": ["O, with Ag at 0.34 Å and Mo at 1.71 Å beneath it as cut", "O, with Mo at 1.71 Å beneath it as cut"]}, "method": {"name": "r²SCAN on a slab", "program": "dft"}, "notes": ["The cut isn't flat, but goes round some atoms.", "The cut breaks 10.2 Ag–O (2.55 Å) bonds per nm², for the two new faces together.", "The slab's two sides differ, so its energy and stress are their means, and any pair of numbers is in the order of the terminations.", "The slab is bare and stoichiometric. A learned potential (PET-OMat) chose its cut.", "The remaining notes are on the crystal's structure and ground state.", "r²SCAN puts Cu's and Ag's filled d levels too high, so such a compound's gap is typically 0.8 to 1.5 eV too narrow, and can close."], "caution": "Some of these results are doubtful; see the notes after them.", "structure": {"cell": {"a": 5.83, "c": 6.509}, "sites": [["Ag", "1a", 0, 0, 0], ["In", "1b", 0, 0, 0.5], ["Mo", "2d", "1/3", "2/3", 0.21], ["O", "2d", "1/3", "2/3", 0.9472], ["O", "6i", 0.1653, 0.8347, 0.2959]], "relaxed_in": "r²SCAN", "starting_structure": "a calculated one from the Alexandria database", "slab": {"atoms": 36, "thickness_A": 19.5, "surface_cell": {"a": 5.83, "b": 5.83, "gamma": 120.0}}}, "values": {"mean_surface_energy_J_per_m2": null, "ionisation_energy_eV": null, "electron_affinity_eV": null}, "ground_state": {"method": "r²SCAN", "program": "dft", "energy_above_hull_meV_per_atom": 27, "magnetic_order": "none"}, "notes_on_the_results": {"notes": ["As cut, the slab has an electric field inside, from a polar cut or from charge that passes between its sides, and it wasn't relaxed. Another termination of this face needn't have one. Such a field tilts a slab's levels, and makes its energy depend on its thickness. So its figures are unreliable, and none is given as a value.", "The remaining notes are on the crystal's structure and ground state.", "Another structure of this formula, one from the Materials Project in space group C2, lies 7 meV per atom below the crystal."], "on_the_method": {"known_error": "None applies, since it gives no value."}}, "run_times": {"this_property": ["The learned potential PET-OMat, first guess at the structure, which DFT may not use (12 atoms): 10 s on 4 vCPUs (AMD EPYC).", "The learned potential PET-OMat, screening and relaxations of candidate slabs, 4 runs (at most 128 atoms): from 83 s (1 face) to 12 min (12 faces) on 16 vCPUs, summing to 20 min.", "r²SCAN relaxation in a fixed cell, 4 runs (cell with vacuum): from 30 s (72 atoms, 4 k-points, 7 steps) to 99 s (120 atoms, 4 k-points, 7 steps) on 16 vCPUs, summing to 4.0 min.", "r²SCAN single point, 10 runs: from 14 s (12 atoms, 10×10×10 k-mesh) to 14 min (108 atoms, 40 k-points, cell with vacuum) on 16 vCPUs, summing to 25 min.", "r²SCAN single point, 6 runs: from 8 s (12 atoms, 4×4×4 k-mesh) to 78 s (36 atoms, 16 k-points, cell with vacuum) on 4 vCPUs (Intel Xeon), summing to 3.5 min.", "r²SCAN single point with band energies, 2 runs (cell with vacuum): 2.8 min (72 atoms, 8 k-points, bands at 18 k-points) and 3.3 min (120 atoms, 6 k-points, bands at 17 k-points) on 16 vCPUs (Intel Xeon).", "r²SCAN single point with band energies, 2 runs (12 atoms, bands at 1 k-point): 7 s (36 k-points) and 8 s (48 k-points) on 4 vCPUs (Intel Xeon).", "HSE06 single point with band energies (12 atoms, 36 k-points, bands at 1 k-point): 15 s on 16 vCPUs (Intel Xeon).", "HSE06 single point, 2 runs (cell with vacuum): 59 s (48 atoms, 3 k-points) and 4.8 min (72 atoms, 4 k-points) on 16 vCPUs (Intel Xeon).", "Together these used 17 vCPU-hours.", "These runs were for 4 cuts of its faces together."]}}